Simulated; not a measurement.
{"formula": "TaNb5Sn2", "space_group": "P-4m2", "property": "orbital make-up of the electronic states", "method": {"name": "r²SCAN, with Löwdin's projections of the states", "program": "our DFT code", "known_error": "In our tests on 61 crystals, our DFT code and VASP agreed within 0.05 eV on a centre and 1 point on a share nine times in ten, but another choice of orbitals often changes a share by 10 to 60% of itself, and typically moves a centre by 0.1 eV, or by 0.3 for an early metal's d and 0.7 for a metal's p."}, "notes": ["Our DFT code projects the states on free atoms' orbitals, made orthogonal by Löwdin's method, and our own script averages over energy, so counts and shares are approximate.", "A shell's centre is the mean energy of the middle 80% of its filled states, over all its element's atoms, and its marks are the means around their 10% and 90% points. Its count includes its share of the bonds, so a formally empty shell has one too.", "Energies are from the Fermi level, and states are counted down to −17 eV. A shell may have gaps between its marks, so its centre is a mean and needn't be a level. Weight in a distant band can pull a mark far out, and the centre too.", "Densities of states are of both spins, and are converged to about 5%, except beside narrow peaks and in dips. Those at the Fermi level are averaged over about 0.1 eV, so beside a steep edge they take in its tail.", "The rest of the states lies in shells that aren't named, such as most elements' outer s, or in no orbital, as between the atoms. Most metals' empty p shells aren't projected on, so their neighbours' counts and shares take in part of that weight.", "These states are calculated without spin–orbit coupling, which would split Sn 5p and Ta 5d."], "structure": {"cell": {"a": 5.267, "c": 5.373}, "sites": [["Ta", "1a", 0, 0, 0], ["Nb", "1d", 0, 0, 0.5], ["Nb", "4k", 0.2426, 0.5, 0.2484], ["Sn", "2g", 0, 0.5, 0.7487]], "relaxed_in": "r²SCAN", "starting_structure": "a calculated one from the Open Quantum Materials Database"}, "values": {"filled_shells": {"Ta 5d": {"electrons_per_atom": 4.0, "centre_eV": -1.79, "lower_mark_eV": -4.2, "upper_mark_eV": -0.3}, "Nb 4d": {"electrons_per_atom": 4.3, "centre_eV": -1.78, "lower_mark_eV": -4.2, "upper_mark_eV": -0.3}, "Sn 5s": {"electrons_per_atom": 1.2, "centre_eV": -8.36, "lower_mark_eV": -9.0, "upper_mark_eV": -5.6}, "Sn 5p": {"electrons_per_atom": 2.9, "centre_eV": -3.22, "lower_mark_eV": -4.8, "upper_mark_eV": -1.0}}, "states_at_the_fermi_level_per_eV_per_atom": 1.18, "mean_states_per_eV_per_atom_in_ranges_from_the_fermi_level": {"−1.5 to 0 eV": 1.02, "−0.3 to 0 eV": 1.38, "0 to 0.3 eV": 0.81, "0 to 1.5 eV": 0.49}, "shares_at_the_fermi_level_percent": {"Nb 4d": 71, "Ta 5d": 14, "Sn 5p": 6, "Sn 5s": 1, "the rest": 8}, "states_at_the_fermi_level_per_eV_per_atom_of_its_element": {"Ta 5d": 1.29, "Nb 4d": 1.34, "Sn 5s": 0.03, "Sn 5p": 0.29}}, "ground_state": {"method": "r²SCAN", "program": "our DFT code", "energy_above_hull_meV_per_atom": 0, "magnetic_order": "none"}, "notes_on_the_results": {"notes": ["Within 1.5 eV of the Fermi level the density of states, per eV and atom and averaged over about 0.1 eV, is highest (1.48) at −0.15 eV. It stays above half of that from −0.83 to +0.18 eV. Within 1.5 eV of the Fermi level it is lowest (0.26) at +0.45 eV."]}, "run_times": {"this_property": ["Our DFT code, r²SCAN single point with density of states (8 atoms, 7×7×7 k-mesh, 2,028-point k-mesh for the density of states): 20 s on 16 vCPUs (AMD EPYC)."]}}